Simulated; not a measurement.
{"formula": "Pd7SnBi2P2", "space_group": "I4/mmm", "property": "Bader charges", "method": {"name": "r²SCAN, with Bader's analysis of the density", "program": "our DFT code", "known_error": "In our tests on over 100 crystals, our DFT code's and VASP's mean charges of an element differed by 0.01 e in the median, and by about 0.3 e at most, in perchlorates, where our DFT code's match a calculation with all the electrons."}, "notes": ["Sites are numbered by element in the order of the structure's list, and are given only where an element's atoms differ by 0.05 e or more.", "A Bader charge is not an oxidation state: in a salt it's usually smaller, and in an alloy it also counts how the atoms share the space.", "Our own script averages the atoms' charges, and gives any maximum of the density on a bond between two like atoms of a non-metal or metalloid to those atoms.", "Electrons between the atoms, as in an electride, count as an atom's unless the density has a maximum there.", "The values leave out spin–orbit coupling."], "structure": {"cell": {"a": 3.942, "c": 29.552}, "sites": [["Pd", "2a", 0, 0, 0], ["Pd", "4e", 0, 0, 0.1925], ["Pd", "8g", 0, 0.5, 0.0714], ["Sn", "2b", 0, 0, 0.5], ["Bi", "4e", 0, 0, 0.2886], ["P", "4e", 0, 0, 0.1146]], "relaxed_in": "r²SCAN", "starting_structure": "a calculated one from the Alexandria database"}, "values": {"mean_charges_e": {"Pd": -0.25, "Sn": 0.8, "Bi": 0.44, "P": 0.04}, "charges_of_unlike_sites_e": {"Pd1": -0.37, "Pd2": -0.4, "Pd3": -0.15}, "mean_basin_volumes_Å3": {"Pd": 18.1, "Sn": 16.0, "Bi": 26.0, "P": 17.6}}, "ground_state": {"method": "r²SCAN", "program": "our DFT code", "energy_above_hull_meV_per_atom": 49, "magnetic_order": "none"}, "run_times": {"this_property": ["Our DFT code, r²SCAN single point with Bader charges (12 atoms, 400 k-points): 41 s on 4 vCPUs (Intel Xeon)."]}}